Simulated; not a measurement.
{"formula": "HfZr2Se6", "space_group": "P-3m1", "property": "relaxed structure and formation energy", "method": {"name": "r²SCAN+rVV10", "program": "dft", "known_error": "On layered crystals in our tests, it missed measured formation enthalpies by 0.08 eV per atom and volumes by 1.9% on average. Its competing phases and elements may have used one too. Put on one zero, their energies agreed within 0.13 meV per atom in nine of ten, but about one magnetic run in fifty ended in another state."}, "notes": ["The values with spin–orbit coupling rest on a further run, with no atom moved. All the others leave it out.", "The hull is built from a list of measured and predicted phases of these elements, in the same method. Most of those were relaxed by a learned potential and then loosely by DFT, which in a few left the potential's cell as it was.", "In our tests the cohesive energies of 22 transition metals missed by 0.4 eV per atom on average, and a compound carries its elements' errors in proportion.", "A label such as Se1 counts that element's sites, in the structure's order.", "Through its 6 Se, Hf shares edges with 6 Hf. Through its 6 Se, Zr shares edges with 6 Zr.", "The formation energy is relative to hcp Hf, ω-Zr (lower in r²SCAN+rVV10 than its usual form) and trigonal Se.", "With spin–orbit coupling a gap in r²SCAN+rVV10 is usually too narrow, so it needn't be nearer the real one than the gap without."], "caution": "Some of these results are doubtful; see the notes after them.", "structure": {"cell": {"a": 3.776, "c": 18.574}, "sites": [["Hf", "1a", 0, 0, 0], ["Zr", "2c", 0, 0, 0.3333], ["Se", "2d", "1/3", "2/3", 0.0834], ["Se", "2d", "1/3", "2/3", 0.418], ["Se", "2d", "1/3", "2/3", 0.7515]], "relaxed_in": "r²SCAN+rVV10", "before_relaxation": {"source": "a calculated one, made by putting other elements into a structure from the Materials Project or the Crystallography Open Database and relaxing it with the learned potential PET-OMat", "space_group": "P-3m1", "cell": {"a": 3.789, "c": 22.027}, "sites": [["Hf", "1a", 0, 0, 0], ["Zr", "2c", 0, 0, 0.3509], ["Se", "2d", "1/3", "2/3", 0.071], ["Se", "2d", "1/3", "2/3", 0.423], ["Se", "2d", "1/3", "2/3", 0.7213]]}}, "values": {"formation_energy_eV_per_atom": -1.561, "energy_above_hull_meV_per_atom": 1, "cohesive_energy_eV_per_atom": 5.43, "band_gap_eV": 0.63, "gap_is_direct": false, "least_direct_gap_eV": 1.35, "density_g_per_cm3": 6.04, "volume_Å3_per_atom": 25.48, "magnetic_order": "none", "formation_energy_with_spin_orbit_eV_per_atom": -1.56, "band_gap_with_spin_orbit_eV": 0.48, "least_direct_gap_with_spin_orbit_eV": 1.2, "dimensions_of_bonding": 2, "is_polar": false, "nearest_neighbours_Å": {"Hf–Se": 2.67, "Zr–Se": 2.69}, "neighbours": {"Hf": "6 Se at 2.67 Å [HfSe₆ octahedron]", "Zr": "6 Se at 2.69 Å [ZrSe₆ octahedron]", "Se1": "3 Hf at 2.67 Å", "Se2": "3 Zr at 2.69 Å", "Se3": "3 Zr at 2.69 Å"}, "shortest_distances_of_other_pairs_Å": {"Hf–Hf": 3.78, "Zr–Zr": 3.78}, "lowest_mixture_of_other_formulas": [{"formula": "ZrSe2", "space_group": "P-3m1", "share_of_atoms": 0.667, "formation_energy_eV_per_atom": -1.57, "structure_is_from": "the Materials Project"}, {"formula": "HfSe2", "space_group": "P-3m1", "share_of_atoms": 0.333, "formation_energy_eV_per_atom": -1.545, "structure_is_from": "the Materials Project"}], "energy_above_that_mixture_meV_per_atom": 1}, "notes_on_the_results": {"notes": ["DFT reaches this structure both by itself and after a learned potential has taken the relaxation's first steps. No distortion of lower symmetry was looked for, except any that an order of spins or orbitals brings, so the crystal may be unstable against one.", "With a gap as narrow as this crystal's, r²SCAN+rVV10 can put the wrong valley lowest, as it does in Ge.", "The crystal's relaxation moved far from the starting structure.", "The strongest bonds, judged by their lengths, form layers, and the shortest contact between those is Se–Se at 3.74 Å.", "Another structure of this formula, one from Alexandria in space group P-31m, is level with the crystal, and has nearly the same volume.", "No moments survive from a start with parallel spins.", "The band gap is indirect, from a point near k = (0.03, 0.03, 0) to L. The least direct gap lies at Γ. Here k is in the reciprocal axes of the conventional cell.", "At its size, the gap in r²SCAN+rVV10 is typically 20 to 40% too narrow, by our tests, and can be under half the real one."]}, "run_times": {"relaxation_and_ground_state": ["r²SCAN+rVV10 single point, 4 runs (9 atoms): from 8 s (98 k-points) to 44 s (36 k-points, spin-polarised) on 4 vCPUs, summing to 78 s.", "r²SCAN+rVV10 single point (9 atoms, 200 k-points): 13 s on 16 vCPUs (AMD EPYC).", "r²SCAN+rVV10 relaxation, 4 runs (9 atoms): from 5 s (36 k-points, 3 steps) to 21 s (144 k-points, 7 steps) on 4 vCPUs, summing to 46 s.", "r²SCAN+rVV10 relaxation (9 atoms, 36 k-points, 2 steps): 5 s on 16 vCPUs (AMD EPYC).", "r²SCAN+rVV10 single point with band energies (9 atoms, 144 k-points, bands at 79 k-points): 9 s on 16 vCPUs (AMD EPYC).", "r²SCAN+rVV10 single point with band energies (9 atoms, 144 k-points, bands at 45 k-points): 21 s on 4 vCPUs (AMD EPYC).", "r²SCAN+rVV10+SOC single point with band energies, 2 runs (9 atoms, 98 k-points): 12 s (with a search for the band edges over many further k-points) and 14 s (bands at 11 k-points) on 16 vCPUs (AMD EPYC).", "Together these used 24 vCPU-minutes."]}}